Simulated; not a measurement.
{"formula": "Sn2Sb2Te5", "space_group": "P-3m1", "property": "lattice thermal conductivity", "of": {"temperature_K": 600}, "method": {"name": "the phonons' Boltzmann equation with three-phonon, four-phonon and isotope scattering, and wave-like tunnelling between branches, on forces from r²SCAN+rVV10", "program": "The DFT code, phono3py 4.13 and FourPhonon 1.3, with our own scripts for the force constants", "known_error": "In our tests near 300 K, some in PBEsol, crystals that were too anharmonic for this method or had imaginary modes came out at 0.3 to 4 times the measured value."}, "notes": ["The crystal is taken as perfectly ordered, and any mixing of its elements on one kind of site, as in a solid solution, would usually lower the conductivity, and greatly if their masses differ widely.", "An element's sites are numbered in the order in which the structure lists them.", "Wavevectors q are in the reciprocal axes of the conventional cell.", "The values leave out spin–orbit coupling.", "The remaining notes are on the crystal's structure and ground state.", "Without spin–orbit coupling, a narrow gap in r²SCAN+rVV10 of a compound of Sb, Te, Hg or Tl can be too wide as well as too narrow.", "With spin–orbit coupling a gap in r²SCAN+rVV10 is usually too narrow, so it needn't be nearer the real one than the gap without."], "caution": "Some of these results are doubtful; see the notes after them.", "structure": {"cell": {"a": 4.369, "c": 17.587}, "sites": [["Sn", "2d", "1/3", "2/3", 0.1076], ["Sb", "2c", 0, 0, 0.3246], ["Te", "1a", 0, 0, 0], ["Te", "2d", "1/3", "2/3", 0.4179], ["Te", "2d", "1/3", "2/3", 0.7872]], "relaxed_in": "r²SCAN+rVV10", "starting_structure": "a calculated one, made by putting other elements into a structure from the Materials Project or the Crystallography Open Database and relaxing it with the learned potential PET-OMat"}, "values": {"conductivity_W_per_m_K": null}, "ground_state": {"method": "r²SCAN+rVV10", "program": "dft", "energy_above_hull_meV_per_atom": 2, "magnetic_order": "none"}, "notes_on_the_results": {"notes": ["The conductivity isn't settled, since in displacements as large as thermal motion's at 600 K the cubic forces are 31.9% of the harmonic ones, and we trust force constants of the lattice at rest only up to 30%. The fitted force constants give no imaginary phonon.", "Its phonons' widths are on average 9.8% of their frequencies, where we trust this perturbation theory only up to 8%. Without four-phonon scattering, whose calculated rates are unsure once they are so high, the mean width would be 5.9%. Much of the heat would pass by tunnelling between modes, which this method overestimates in a crystal of weakly bound layers, chains or molecules. The solution itself came to 0.66 W/(m K), as a mean over directions. That and the figures below may be far off, and count as no values. In our tests, crystals that were too anharmonic mostly came out at 0.4 to 0.9 times their measured conductivities, but CuI at 4 times. The force constants were fitted to the forces in 100 randomly displaced supercells, with Born charges found by perturbation theory with r²SCAN.", "By direction, the solution came to 0.78 W/(m K) in the plane of a and b, and 0.41 along c. The lowest isn't settled, since much of it is tunnelling between modes, which this method overestimates across weakly bound layers or chains.", "The heat capacity is 1.28 MJ/(m³ K). In displacements as large as classical thermal motion's, the cubic forces are 32% of the harmonic ones. The strongest bonds set that figure, which says little of a loosely held atom. Over all the modes, most of which carry little heat, the phonons' widths are on average 9.8% of their frequencies, and would be 5.9% without four-phonon scattering. Four-phonon collisions make 21% of the scattering of those that carry the heat.", "Half of the heat is carried by phonons below 39 cm⁻¹, and nine tenths below 94, in a spectrum that reaches 161. Half is carried by free paths of over 2.8 nm, in modes that hold 3.8% of the heat capacity. Half is carried by phonons that are faster than 1.3 km/s, and half by those that live longer than 2.1 ps. These medians follow whichever modes still carry the heat, so more scattering can raise them.", "By frequency, in steps of 20 cm⁻¹ from zero, the shares of the heat are 25, 27, 22, 9, 8 and 5%, with 4% above 120. By branch, counted from the lowest at each wavevector, the first 6 carry 21, 17, 15, 7, 7 and 5%, and the other 21 together 28%.", "These are the 8 modes with the largest shares of the heat on this mesh of 867 wavevectors, each with its number of equivalent wavevectors, its frequency, speed and lifetime, and their joint share: branch 3 at q = (1/17, 0, 0), ×6, 18 cm⁻¹, 3.2 km/s, 8.7 ps, 3.9%; branch 2 at q = (1/17, 0, 0), ×6, 10 cm⁻¹, 2.2 km/s, 14 ps, 3.2%; branch 1 at q = (1/17, 0, 1/3), ×6, 11 cm⁻¹, 1.9 km/s, 18 ps, 3.0%; branch 1 at q = (1/17, 0, 0), ×6, 10 cm⁻¹, 1.9 km/s, 12 ps, 1.9%; branch 2 at q = (0, 1/17, 1/3), ×6, 11 cm⁻¹, 1.5 km/s, 17 ps, 1.8%; branch 2 at q = (1/17, 1/17, 1/3), ×12, 17 cm⁻¹, 1.9 km/s, 5.5 ps, 1.5%; branch 3 at q = (0, 0, 1/3), ×2, 18 cm⁻¹, 2.5 km/s, 9.7 ps, 1.4%; branch 1 at q = (2/17, 1/17, 0), ×12, 19 cm⁻¹, 1.6 km/s, 6.2 ps, 1.0%. The modes nearest Γ also stand for the longer waves that the mesh misses, so their shares, and those of the lowest frequencies, depend on the mesh. The four-phonon rates are sampled at random, so the lifetime and share of a mode that is scattered mostly that way can be far off.", "It would be 20% higher without four-phonon scattering, the same with one isotope of each element, and 1% lower by relaxation times, which treat every collision as resisting the flow. Tunnelling between modes gives 47% of it, or 0.31 W/(m K), which is left out of the shares of the heat above. Our own correction for the longest sound waves, which phono3py's mesh samples poorly, gives 4% of the conductivity. In grains of 100 nm, whose walls scatter every phonon, it is 0.63 W/(m K), or 95% as much. That includes 0.31 W/(m K) of tunnelling, which was calculated again with the walls' scattering added to the modes' widths. Of the heat in those grains, tunnelling aside, half is carried below 40 cm⁻¹ and nine tenths below 97, and the lowest three branches carry 50%. Tunnelling isn't calculated again for the mean values without four-phonon scattering and with one isotope of each element, but is held at 0.31 W/(m K).", "By the fitted force constants, the lowest optical mode at Γ is 27 cm⁻¹, moving the atoms mostly perpendicular to c, with 51% of its kinetic energy on Sb and 40% on Te (26% on Te2 and 14% on Te3); and the lowest mode of the waves that double the cell, at A, is 9 cm⁻¹, moving the atoms mostly perpendicular to c, with 46% of its kinetic energy on Te (20% on Te3 and 15% on Te2), 29% on Sn and 25% on Sb. Under 40 cm⁻¹ the fit can be off by tens of cm⁻¹, and can hide a weak instability. A mode can be low because its atoms are heavy, so these shares needn't show which atom is held most loosely.", "At 600 K its phonons are strongly damped. Heat then also shifts their frequencies, which is left out, and can change the value by a third or more.", "A separate calculation of its harmonic spectrum, by frozen waves, found no imaginary mode at its own wavevectors."]}, "run_times": {"this_property": ["Drawing of randomly displaced supercells: 1 s on 4 vCPUs (AMD EPYC).", "r²SCAN+rVV10 single point, 104 runs: from 18 s (27 atoms, 36 k-points) to 63 s (45 atoms, 32 k-points) on 16 vCPUs (AMD EPYC), summing to 62 min.", "r²SCAN DFPT permittivity and Born charges with their ground state (9 atoms, 225 k-points, 2,304-point k-mesh for the density and further k-points of its own for the field's response): 2.7 min on 16 vCPUs (AMD EPYC).", "phono3py and FourPhonon, phonon Boltzmann transport with three-phonon scattering and randomly sampled four-phonon processes, after a fit of force constants to given forces (9 atoms, 867 three-phonon q-points): 2.7 min on 16 vCPUs (AMD EPYC).", "Together these used 18 vCPU-hours."]}}